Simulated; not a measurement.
{"material": "amorphous Sn₅₈Zn₄₂ oxide", "nominal_atomic_percent": {"O": 61.24, "Sn": 22.48, "Zn": 16.28}, "how_its_cells_were_made": "The learned potential PET-MAD-S 1.6 cooled 6 melts of about 98 atoms (starting temperature 3200 to 3500 K) at 70 to 220 K/ps, with its pressure corrected to DFT's, to 45% of their starting temperature, and then to 300 K in a few ps. VASP, in r²SCAN+rVV10 without spin, then relaxed each glass's atoms and volume at 0 K. Springs kept the hot anions from pairing. So fast a quench leaves more disorder than a real glass has, and the composition may really crystallise or unmix.", "cells": 6, "density": {"method": "The volume that VASP's r²SCAN+rVV10 gave after the learned potential's quench.", "known_error": "It was 4% from the measured density (root mean square) in 45 oxide glasses and dense films.", "g_per_cm3": 6.37}, "thermal_conductivity": {"method": "Calculated by the harmonic theory of Allen and Feldman, in r²SCAN+rVV10 without spin, by our plane-wave PAW DFT code. That relaxed each cell's atoms again at its volume, to 0.003 eV/Å, and found its force constants by perturbation theory, at 500 eV and Γ. They were interpolated to 4×4×4 wavevectors, with the long-ranged forces of the Born charges. A mode's diffusivity sums its couplings to the others by the heat flux, and we gave that sum's delta function a Gaussian's standard deviation of 1 meV, which is four spacings of the lower half of the modes. The modes have Bose–Einstein statistics, and the structure is frozen at every temperature. Anharmonicity, the long free paths of sound waves, any electrons' heat and a film's interfaces are left out.", "known_error": "It usually reads low, and it failed its check on films. For about 55 bulk oxide glasses at room temperature, it gave a median 0.8 of the measured value, and 0.65 to 1.1 for eight in ten. About a quarter of those were measured as diffusivities, which we multiplied by our own heat capacities. For 19 oxide and nitride films the median was 0.8 too, but that range was 0.5 to 1.6, and it predicted the changes between one laboratory's films no better than assuming none. In–Zn and In–Ga–Zn oxides read 0.45 to 0.75, and no oxide of Hf or Zr could be checked. Other temperatures are nearly unchecked, and the cold values can be much lower still, as Si₃N₄'s was at 100 K.", "numerical_tests": "In tests on three to fourteen oxide cells each, other k-points, a higher cutoff or HSE06 moved the value at 300 K by under 2%. Twice the atoms moved Al₂O₃'s by 2%, and SiO₂'s by −1 ± 8%. VASP's force constants, with our own sum, agreed within 3% in two cells.", "at_300_k_w_per_m_k": 0.835, "its_standard_error_over_the_cells": 0.02, "by_cell_at_300_k_w_per_m_k": {"1": 0.854, "2": 0.809, "3": 0.781, "4": 0.9, "5": 0.859, "6": 0.805}, "thermal_diffusivity_at_300_k_mm2_per_s": 0.321, "by_temperature_w_per_m_k": {"100 K": 0.463, "150 K": 0.612, "200 K": 0.714, "250 K": 0.785, "300 K": 0.835, "400 K": 0.895, "500 K": 0.928, "600 K": 0.948}}, "minimum_thermal_conductivity": {"method": "Cahill and Pohl's formula, for comparison, with the speeds of sound from Voigt's averages of VASP's r²SCAN+rVV10 elastic constants. For those a learned potential proposed how the ions follow a strain.", "known_error": "For about 75 oxides and nitrides, the value at 300 K was a median 1.0 times the measured one, and 0.7 to 1.6 for eight in ten. Such cells' Young's moduli average about a fifth under the measured ones, so the speeds are probably a tenth low.", "longitudinal_and_transverse_speeds_km_per_s": [5.36, 2.66], "at_300_k_w_per_m_k": 0.98, "at_high_temperature_w_per_m_k": 1.1}, "thermodynamics": {"method": "Our harmonic sums over the same r²SCAN+rVV10 modes of our DFT code, at constant volume.", "known_error": "They weren't checked against measurements. They leave out anharmonicity, expansion, the glass transition and the configurational entropy.", "heat_capacity_j_per_g_k": {"100 K": 0.179, "150 K": 0.262, "200 K": 0.326, "250 K": 0.373, "300 K": 0.408, "400 K": 0.452, "500 K": 0.476, "600 K": 0.491}, "vibrational_entropy_at_300_k_j_per_k_and_mole_of_atoms": 21.0, "zero_point_energy_mev_per_atom": 65.0}, "vibrations": {"method": "Our sums over the same harmonic r²SCAN+rVV10 modes and Allen–Feldman diffusivities of our DFT code, with the cells pooled. A participation ratio is 1 where all atoms share a mode's energy equally.", "known_error": "They weren't checked against measurements. In four cells of various glasses, VASP's wavenumbers agreed within about 5 cm⁻¹ (root mean square). So small a cell describes the lowest band poorly, and overstates a localised mode's participation ratio.", "columns": ["per cent of the modes", "their mean diffusivity in mm²/s", "per cent of the conductivity at 300 K", "their mean participation ratio at Γ", "per cent of the infrared intensity at Γ, by the Born charges of every cell"], "by_wavenumber_per_cm": {"0 to 50": [1.7, 0.852, 5.7, 0.14, 0.3], "50 to 100": [8.3, 0.479, 15.9, 0.27, 1.3], "100 to 150": [11.4, 0.421, 18.9, 0.32, 2.3], "150 to 200": [9.9, 0.392, 14.8, 0.38, 4.5], "200 to 250": [9.4, 0.331, 11.4, 0.41, 6.4], "250 to 300": [8.1, 0.247, 7.1, 0.38, 7.3], "300 to 350": [6.1, 0.195, 3.9, 0.3, 8.3], "350 to 400": [5.1, 0.187, 3.0, 0.23, 11.1], "400 to 450": [5.6, 0.212, 3.4, 0.24, 12.9], "450 to 500": [6.3, 0.253, 4.3, 0.25, 12.8], "500 to 550": [6.4, 0.262, 4.1, 0.26, 10.5], "550 to 600": [5.9, 0.224, 3.0, 0.24, 8.1], "600 to 650": [5.5, 0.212, 2.3, 0.2, 5.8], "650 to 700": [4.7, 0.181, 1.5, 0.16, 4.3], "700 to 750": [3.9, 0.098, 0.6, 0.1, 2.8], "750 to 800": [1.4, 0.039, 0.1, 0.05, 1.0], "800 to 850": [0.3, 0.012, 0.0, 0.03, 0.2]}}, "dielectric_response": {"method": "Perturbation theory in r²SCAN+rVV10 by our DFT code, on a shifted 2×2×2 mesh, with the ions' part from the harmonic modes at Γ. One soft mode can dominate that part in a cell, so these are medians over every cell.", "known_error": "These weren't themselves checked against measurements. In 356 oxide cells both constants were a median 2% above those of a method in VASP, whose static constant erred by about 25% against measured oxides. That one was 1.6 to 1.8 times too high for five of nine films with much La or Zr, and only 0.4 to 0.6 of the four highest measured constants, those of Nb₂O₅, SrTa₂O₆, LaLuO₃ and a bismuth borate.", "electronic_dielectric_constant": 4.33, "static_dielectric_constant": 16.0, "mean_born_charges_e": {"O": -2.07, "Sn": 4.05, "Zn": 2.22}}, "notes_on_the_results": {"remarks": ["1 of the 6 melts showed Bragg peaks at first, and ended amorphous only when cooled again, faster."]}, "run_times": ["r²SCAN+rVV10 relaxation, perturbation theory with a field and Allen–Feldman sums in our DFT code, 6 runs (98 to 101 atoms): 538 to 827 s each on 16 vCPUs (AMD EPYC, Intel Xeon)."]}